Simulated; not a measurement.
{"formula": "ScInO3", "space_group": "R-3", "property": "point defect", "of": {"defect": "Sn on In's site"}, "method": {"name": "DD-RSH-CAM supercell at one k-point, with the atoms held where r²SCAN left them after a search in PBEsol, and corrected for its size", "program": "VASP 6.6.1, with our DFT code for the band gap and the permittivities, and pydefect 0.10.1 for the correction", "known_error": "Seventeen donors' levels were 0.19 eV from measured ones on average, but the six deeper than 0.1 eV were 0.4 off and the worst 1.7."}, "notes": ["Charges from +1 to −1 were calculated, in a supercell of 60 atoms whose images lie 9.6 Å apart. There, at one mean-value k-point, away from Γ, VASP relaxed eleven defect structures with PBEsol, and then, with r²SCAN, the best at each charge that the defect held. A relaxation stops, often at its first step in the second functional, once it is predicted to gain under 4 meV more in the first or 8 meV in the second, and that gain is counted. One that runs out of steps may have up to 50 meV left. The size correction (after Kumagai and Oba) uses a static permittivity of 14.4 to 16.0 by axis.", "VASP then ran DD-RSH-CAM on four of the defect's structures and on the perfect cell, with the atoms held. Those are the states that were stable in r²SCAN or might become so, and the hybrid hasn't tested any other charge. The valence-band top is the perfect cell's highest level, moved by r²SCAN's step from its k-point to the true top, and the gap of 5.9 eV is DD-RSH-CAM's by our DFT code. DD-RSH-CAM's share of exact exchange falls from 100% at short range to 23% at long range, which is the inverse of the crystal's electronic permittivity, and is half way between at 0.3 Å.", "Only the nearest neighbours are listed, so longer bonds may be left out.", "In our tests on nine oxides of Zn, Cd or main-group metals, DD-RSH-CAM's gap was always wider than the measured one, by 0.7 eV on average. So this gap may be too wide, and levels may lie nearer one edge or both than is given.", "The remaining notes are on the crystal's structure and ground state.", "The gap in r²SCAN is typically 20 to 30% too narrow, by our tests."], "caution": "Some of these results are doubtful; see the notes after them.", "structure": {"cell": {"a": 5.418, "c": 14.408}, "sites": [["Sc", "6c", 0, 0, 0.1455], ["In", "6c", 0, 0, 0.3579], ["O", "18f", 0.0082, 0.3029, 0.7519]], "relaxed_in": "r²SCAN", "starting_structure": "a calculated one from the Open Quantum Materials Database"}, "values": {"host_band_gap_eV": 5.92, "stable_charges": [1, -1], "transition_levels": [{"charges": "+1/-1", "above_valence_band_eV": 5.23, "below_conduction_band_eV": 0.7}]}, "ground_state": {"method": "r²SCAN", "program": "our DFT code", "energy_above_hull_meV_per_atom": 37, "magnetic_order": "none"}, "notes_on_the_results": {"notes": ["As the Fermi level rises through the gap, the defect's charge goes from +1 to −1. (+1/−1) lies 5.23 eV above the valence-band top and 0.70 eV below the conduction-band bottom. It takes more than one electron at once (negative U), and there the charge 0 lies 0.37 eV higher.", "Counting from the valence-band top, the study from r²SCAN's energies, in HSE06's gap of 4.9 eV, has (+1/0) at 4.24 eV; (0/−1) at 4.43 eV. That puts (+1/0) 0.63 eV and (0/−1) 0.44 eV below HSE06's conduction-band bottom. That study's energy at a charge of 0 isn't plain r²SCAN's, whose self-interaction tends to spread a carrier. The trapped electron's energy is taken from its orbital, as calculated in the same structure without that carrier. Not all of that study's levels are settled.", "At a charge of +1, it has 6 O at 2.05 to 2.15 Å, where In had 6 O at 2.13 to 2.26 Å. At a charge of −1, it has 6 O at 2.31 to 2.48 Å, where In had 6 O at 2.13 to 2.26 Å.", "With self-interaction taken out, the study in r²SCAN traps an electron 0.63 eV from the conduction-band bottom, at a charge of 0. Methods can differ by half an eV or more on such a carrier, even on one structure."]}, "run_times": {"this_property": ["Our DFT code, r²SCAN DFPT permittivity and Born charges with their ground state (10 atoms, 98 k-points, further k-points of its own for the field's response): 8 s on 16 vCPUs (AMD EPYC).", "Our DFT code, RPA@r²SCAN dielectric matrix at one q-point with its ground state (10 atoms, 4 k-points, 1,096 empty bands, 150 eV screening cutoff): 15 s on 16 vCPUs (AMD EPYC).", "Our DFT code, DD-RSH-CAM single point (10 atoms, 50 k-points): 16 s on 16 vCPUs (Intel Xeon).", "Our DFT code, DD-RSH-CAM's screened stand-in single point with band energies (10 atoms, 50 k-points, bands at 2 k-points): 34 s on 16 vCPUs (AMD EPYC).", "Our DFT code, r²SCAN single point (10 atoms, 98 k-points): 6 s on 4 vCPUs (Intel Xeon 6975P-C).", "Our DFT code, HSE06 single point with band energies (10 atoms, 50 k-points, bands at 2 k-points): 25 s on 16 vCPUs (AMD EPYC).", "Our DFT code, r²SCAN single point with band energies (10 atoms, 196 k-points, bands at 4 k-points): 4 s on 4 vCPUs (AMD EPYC 9R45).", "Our DFT code, r²SCAN DFPT Γ-point phonons, permittivity and Born charges with their ground state (10 atoms, 98 k-points, further k-points of its own for the field's response): 34 s on 4 vCPUs (Intel Xeon Platinum 8488C).", "pydefect, finite-size charge corrections, 18 runs: 2 to 3 s each on 4 vCPUs (AMD EPYC), summing to 41 s.", "Its runs, timed or not, include those on the perfect crystal, and the semilocal search for the defect's structures."]}}